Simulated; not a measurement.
{"formula": "CaCrO3", "space_group": "P-1", "property": "Bader charges", "method": {"name": "r²SCAN+U (U = 1 eV on Cr), with Bader's analysis of the density", "program": "our DFT code", "known_error": "In our tests on over 100 crystals, our DFT code's and VASP's mean charges of an element differed by 0.01 e in the median, and by about 0.3 e at most, in perchlorates, where our DFT code's match a calculation with all the electrons."}, "notes": ["A Bader charge is not an oxidation state: in a salt it's usually smaller, and in an alloy it also counts how the atoms share the space.", "Our own script averages the atoms' charges, and gives any maximum of the density on a bond between two like atoms of a non-metal or metalloid to those atoms.", "The remaining notes are on the crystal's structure and ground state.", "r²SCAN+U can choose the wrong magnetic order, or give one to a crystal that really has none."], "caution": "The crystal's structure or ground state is in some doubt; see the notes after the results.", "structure": {"cell": {"a": 5.12, "b": 5.214, "c": 5.689, "alpha": 92.33, "beta": 113.9, "gamma": 118.86}, "sites": [["Ca", "2i", 0.2263, 0.3598, 0.0987], ["Cr", "2i", 0.1845, 0.8293, 0.5236], ["O", "2i", 0.0426, 0.98, 0.7199], ["O", "2i", 0.2505, 0.568, 0.7134], ["O", "2i", 0.3334, 0.8196, 0.2761]], "relaxed_in": "r²SCAN+U (U = 1 eV on Cr)", "starting_structure": "a calculated one from the Alexandria database"}, "values": {"mean_charges_e": {"Ca": 1.59, "Cr": 2.06, "O": -1.22}, "mean_basin_volumes_Å3": {"Ca": 11.6, "Cr": 7.0, "O": 13.2}}, "ground_state": {"method": "r²SCAN+U", "program": "our DFT code", "energy_above_hull_meV_per_atom": 97, "magnetic_order": "ferromagnetic"}, "notes_on_the_results": {"notes": ["The remaining notes are on the crystal's structure and ground state.", "Another structure of this formula, one from the Materials Project in space group Pnma, lies 52 meV per atom below the crystal.", "In our tests on oxides of tetravalent or pentavalent Cr, so narrow a gap in r²SCAN with a U was typically a quarter of HSE06's. So it may be several times too narrow, though the only one that we could set against measurement was too wide."]}, "run_times": {"this_property": ["Our DFT code, r²SCAN+U single point with Bader charges (10 atoms, 384 k-points, spin-polarised): 40 s on 16 vCPUs (Intel Xeon)."]}}